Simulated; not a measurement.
{"formula": "YVO3", "space_group": "Imma", "property": "relaxed structure and formation energy", "method": {"name": "r²SCAN+U (U = 1 eV on V)", "program": "dft", "known_error": "On oxides and halides with a U in our tests, it missed measured formation enthalpies by 0.03 eV per atom and volumes by 1% on average. Its competing phases and elements may have used any of our builds. Put on one zero, their energies agreed within 0.13 meV per atom in nine of ten, but about one magnetic run in fifty ended in another state."}, "notes": ["A learned potential took the relaxation's first steps, and DFT finished it. No distortion of lower symmetry was looked for, except any that an order of spins or orbitals brings, so the crystal may be unstable against one.", "The hull is built from a list of measured and predicted phases of these elements, in the same method. Most of those were relaxed by a learned potential and then loosely by DFT, which in a few left the potential's cell as it was.", "The energies of the metals with a U, and of O₂, F₂ and Cl₂, each have a shift that is fitted to measured formation enthalpies.", "A label such as O1 counts that element's sites, in the structure's order.", "The formation energy is relative to hcp Y (ferromagnetic in r²SCAN, unlike the real metal; the moments lower that metal by about 40 meV per Y atom), V's fitted energy and O₂'s fitted energy.", "Its gap is called direct or indirect in the zone of the magnetic cell, which is twice as large as the crystal's primitive cell and folds its bands.", "In our tests on oxides, the gap in r²SCAN with a U missed measured ones by 0.5 eV on average, and was about as often too wide as too narrow.", "r²SCAN+U can choose the wrong magnetic order, or give one to a crystal that really has none."], "caution": "Some of these results are doubtful; see the notes after them.", "structure": {"cell": {"a": 5.343, "b": 7.89, "c": 5.389}, "sites": [["Y", "4e", 0, 0.25, 0.4794], ["V", "4a", 0, 0, 0], ["O", "4e", 0, 0.25, 0.8857], ["O", "8g", 0.25, 0.0664, 0.25]], "relaxed_in": "r²SCAN+U (U = 1 eV on V)", "before_relaxation": {"source": "a calculated one from the Alexandria database", "space_group": "Imma", "cell": {"a": 5.538, "b": 7.898, "c": 5.453}, "sites": [["Y", "4e", 0, 0.25, 0.4701], ["V", "4a", 0, 0, 0], ["O", "4e", 0, 0.25, 0.8788], ["O", "8g", 0.25, 0.0691, 0.25]]}}, "values": {"formation_energy_eV_per_atom": -3.225, "energy_above_hull_meV_per_atom": 60, "band_gap_eV": 1.16, "gap_is_direct": false, "least_direct_gap_eV": 1.26, "density_g_per_cm3": 5.49, "volume_Å3_per_atom": 11.36, "magnetic_order": "antiferromagnetic", "kind_of_order_is_decided_in_this_method": true, "net_moment_μB_per_formula_unit": 0.0, "dimensions_of_bonding": 3, "is_polar": false, "nearest_neighbours_Å": {"V–O": 1.97, "Y–O": 2.19}, "neighbours": {"Y": "7 O (1 at 2.19, 4 at 2.33 and 2 at 2.77 Å) [5 more O at 3.19 to 3.20 Å]", "V": "6 O (4 at 1.97 and 2 at 2.07 Å) [VO₆ octahedron, angles 85 to 95°]", "O1": "2 V at 2.07 Å and 3 Y (1 at 2.19 and 2 at 2.77 Å)", "O2": "2 V at 1.97 Å (149° apart) and 2 Y at 2.33 Å"}, "shortest_distances_of_other_pairs_Å": {"Y–V": 3.25, "Y–Y": 3.64, "V–V": 3.79}, "lowest_mixture_of_other_formulas": [{"formula": "Y3VO6", "space_group": "R-3", "share_of_atoms": 0.667, "formation_energy_eV_per_atom": -3.6, "structure_is_from": "Alexandria"}, {"formula": "V2O3", "space_group": "C2/c", "share_of_atoms": 0.333, "formation_energy_eV_per_atom": -2.517, "structure_is_from": "the Materials Project"}], "energy_above_that_mixture_meV_per_atom": 14}, "measured": ["Measured on YVO3 (orthorhombic perovskite, G-type spin and C-type orbital order, Pnma): band gap 1.5 eV (single crystal, 10 K, reflectivity with Kramers-Kronig analysis).", "Measured on YVO3 (perovskite, Pnma): band gap 1.7 eV (single crystal, RIXS at O K edge).", "Measured on YVO3 (Pnma): volume 11.14 Å³/atom (diffraction)."], "notes_on_the_results": {"notes": ["Through its 7 O, Y shares edges with 4 Y and 6 V, and corners with 2 Y and 2 V. Through its 6 O, V shares edges with 6 Y, and corners with 2 Y and 6 V (V–O–V 145 to 149°).", "The crystal lies 60 meV per atom above another structure of this formula, a measured one (COD 1531189) in space group Pnma. That structure has a formation energy of −3.285 eV per atom and 11.3 Å³ per atom, and is listed with 20 atoms in its primitive cell. On its own mesh of k-points, that structure's gap is 1.4 eV in r²SCAN+U (a full calculation may find another magnetic order, and a gap that differs by about 1 eV).", "Occupations of the d shells' natural orbitals, out of 1 for each spin, with U = 1 eV on V: V, majority 0.97, 0.96, 0.27, 0.23, 0.18 and minority 0.23, 0.21, 0.10, 0.08 × 2.", "The electrons with a U may settle in several states, and this is the lowest that a search found in this cell."]}, "run_times": {"relaxation_and_ground_state": ["The learned potential PET-OMat, first guess at the structure, which DFT may not use (10 atoms): 12 s on 4 vCPUs (AMD EPYC).", "r²SCAN+U single point, 12 runs: from 7 s (10 atoms, 180 k-points, light settings) to 26 s (10 atoms, 384 k-points, spin-polarised) on 4 vCPUs (AMD EPYC), summing to 3.1 min.", "r²SCAN+U single point, 4 runs (20 atoms, spin-polarised): from 11 s (108 k-points, light settings) to 25 s (192 k-points) on 16 vCPUs (AMD EPYC), summing to 67 s.", "r²SCAN+U search for the lowest filling of the orbitals, 2 runs (spin-polarised, light settings): 10 s (20 atoms, 18 k-points) and 80 s (10 atoms, 3×3×3 k-mesh) on 4 vCPUs (AMD EPYC).", "r²SCAN+U relaxation, 2 runs (spin-polarised, 6 steps): 13 s (10 atoms, 180 k-points) and 18 s (20 atoms, 36 k-points) on 16 vCPUs (AMD EPYC).", "r²SCAN+U single point with band energies, 2 runs (20 atoms, 192 k-points, spin-polarised): 23 s (bands at 18 k-points) and 27 s (bands at 73 k-points) on 16 vCPUs (AMD EPYC).", "Together these used 59 vCPU-minutes."]}}